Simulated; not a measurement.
{"series": "A free film of a compound in the phase polar orthorhombic (Pca2₁) with (111) faces, 3 layers of cations thick, at its crystal's own lattice, with 1 × (OH⁻ added on the polarisation's positive face and H⁺ added on its negative one) in the cell", "what_changes": "the compound", "about": "These values are gathered from the members' own records, and the series may have further members that aren't given here. A pair of members is compared in the methods that have both. The methods disagree on it if two put it in opposite orders, each by more than any stated margin, and it's otherwise too close to tell if one is within that margin. Signs are counted likewise. A percentage is null where the mean size is within the margin. Agreement between methods doesn't show that they're right.", "quantities": [{"quantity": "the mean surface energy of its two faces, against free H2O at 0 K, in J/m²", "methods_and_checks": ["Single points, in VASP unless another code is named, on r²SCAN+rVV10 structures that the learned potential PET-MAD searched, at 0 K with static nuclei. One-shot HSE06 is HSE06's energy and levels on r²SCAN+rVV10's orbitals, without self-consistency. It hasn't been checked against measurements. A search with twice the effort, from another seed, found a lower form, by over 0.02 J/m², in 3 of 34 films with an ending or moved ions that keep their phase. The largest gain was 0.09 J/m², or 8% of their mean surface energy. The records give the forms so found, but a film with no such start may have missed as much."], "members": [{"member": "HfO2", "r²SCAN+rVV10": 1.284, "r²SCAN": 1.066, "PBEsol": 1.004, "LDA": 1.175, "one-shot HSE06": 0.978, "HSE06": 0.974}, {"member": "ZrO2", "r²SCAN+rVV10": 1.168, "r²SCAN": 0.968, "PBEsol": 0.936, "LDA": 1.102, "one-shot HSE06": 0.919, "HSE06": 0.917}, {"member": "Hf0.5Zr0.5O2", "r²SCAN+rVV10": 1.225, "r²SCAN": 1.016, "PBEsol": 0.97, "LDA": 1.14, "one-shot HSE06": 0.95, "HSE06": 0.947}], "agreement": {"margin": 0.02, "all methods": {"on_each_member's_sign": {"agree": 3, "disagree": 0}, "on_each_pair's_order": {"agree": 3, "disagree": 0}}, "r²SCAN against r²SCAN+rVV10": {"on_each_member's_sign": {"agree": 3, "disagree": 0}, "on_each_pair's_order": {"agree": 3, "disagree": 0}, "mean_difference": -0.209, "mean_absolute_difference_as_percent_of_the_mean_size": 17.1, "mean_absolute_difference_in_changes_between_members_as_percent_of_their_mean_size": 15.5}, "PBEsol against r²SCAN+rVV10": {"on_each_member's_sign": {"agree": 3, "disagree": 0}, "on_each_pair's_order": {"agree": 3, "disagree": 0}, "mean_difference": -0.256, "mean_absolute_difference_as_percent_of_the_mean_size": 20.9, "mean_absolute_difference_in_changes_between_members_as_percent_of_their_mean_size": 41.4}, "LDA against r²SCAN+rVV10": {"on_each_member's_sign": {"agree": 3, "disagree": 0}, "on_each_pair's_order": {"agree": 3, "disagree": 0}, "mean_difference": -0.0867, "mean_absolute_difference_as_percent_of_the_mean_size": 7.1, "mean_absolute_difference_in_changes_between_members_as_percent_of_their_mean_size": 37.1}, "one-shot HSE06 against r²SCAN+rVV10": {"on_each_member's_sign": {"agree": 3, "disagree": 0}, "on_each_pair's_order": {"agree": 3, "disagree": 0}, "mean_difference": -0.277, "mean_absolute_difference_as_percent_of_the_mean_size": 22.6, "mean_absolute_difference_in_changes_between_members_as_percent_of_their_mean_size": 49.1}, "HSE06 against r²SCAN+rVV10": {"on_each_member's_sign": {"agree": 3, "disagree": 0}, "on_each_pair's_order": {"agree": 3, "disagree": 0}, "mean_difference": -0.28, "mean_absolute_difference_as_percent_of_the_mean_size": 22.8, "mean_absolute_difference_in_changes_between_members_as_percent_of_their_mean_size": 50.9}}}, {"quantity": "the film's energy over the compound's usual crystal, against free H2O at 0 K, in meV per cation", "methods_and_checks": ["Single points, in VASP unless another code is named, on r²SCAN+rVV10 structures that the learned potential PET-MAD searched, at 0 K with static nuclei. One-shot HSE06 is HSE06's energy and levels on r²SCAN+rVV10's orbitals, without self-consistency. It hasn't been checked against measurements. A search with twice the effort, from another seed, found a lower form, by over 0.02 J/m², in 3 of 34 films with an ending or moved ions that keep their phase. The largest gain was 0.09 J/m², or 8% of their mean surface energy. The records give the forms so found, but a film with no such start may have missed as much."], "members": [{"member": "HfO2", "r²SCAN+rVV10": 644.8, "r²SCAN": 559.5, "PBEsol": 529.1, "LDA": 597.5, "one-shot HSE06": 528.9, "HSE06": 527.8}, {"member": "ZrO2", "r²SCAN+rVV10": 590.5, "r²SCAN": 510.7, "PBEsol": 497.8, "LDA": 564.5, "one-shot HSE06": 499.7, "HSE06": 499.1}, {"member": "Hf0.5Zr0.5O2", "r²SCAN+rVV10": 617.0, "r²SCAN": 534.1, "PBEsol": 513.2, "LDA": 581.6, "one-shot HSE06": 514.6, "HSE06": 513.5}], "agreement": {"margin": 3.0, "all methods": {"on_each_member's_sign": {"agree": 3, "disagree": 0}, "on_each_pair's_order": {"agree": 3, "disagree": 0}}, "r²SCAN against r²SCAN+rVV10": {"on_each_member's_sign": {"agree": 3, "disagree": 0}, "on_each_pair's_order": {"agree": 3, "disagree": 0}, "mean_difference": -82.7, "mean_absolute_difference_as_percent_of_the_mean_size": 13.4, "mean_absolute_difference_in_changes_between_members_as_percent_of_their_mean_size": 10.1}, "PBEsol against r²SCAN+rVV10": {"on_each_member's_sign": {"agree": 3, "disagree": 0}, "on_each_pair's_order": {"agree": 3, "disagree": 0}, "mean_difference": -104.0, "mean_absolute_difference_as_percent_of_the_mean_size": 16.9, "mean_absolute_difference_in_changes_between_members_as_percent_of_their_mean_size": 42.4}, "LDA against r²SCAN+rVV10": {"on_each_member's_sign": {"agree": 3, "disagree": 0}, "on_each_pair's_order": {"agree": 3, "disagree": 0}, "mean_difference": -36.2, "mean_absolute_difference_as_percent_of_the_mean_size": 5.9, "mean_absolute_difference_in_changes_between_members_as_percent_of_their_mean_size": 39.2}, "one-shot HSE06 against r²SCAN+rVV10": {"on_each_member's_sign": {"agree": 3, "disagree": 0}, "on_each_pair's_order": {"agree": 3, "disagree": 0}, "mean_difference": -103.0, "mean_absolute_difference_as_percent_of_the_mean_size": 16.7, "mean_absolute_difference_in_changes_between_members_as_percent_of_their_mean_size": 46.2}, "HSE06 against r²SCAN+rVV10": {"on_each_member's_sign": {"agree": 3, "disagree": 0}, "on_each_pair's_order": {"agree": 3, "disagree": 0}, "mean_difference": -104.0, "mean_absolute_difference_as_percent_of_the_mean_size": 16.8, "mean_absolute_difference_in_changes_between_members_as_percent_of_their_mean_size": 47.1}}}, {"quantity": "the film's gap, in eV", "methods_and_checks": ["Single points, in VASP unless another code is named, on r²SCAN+rVV10 structures that the learned potential PET-MAD searched, at 0 K with static nuclei. One-shot HSE06 is HSE06's energy and levels on r²SCAN+rVV10's orbitals, without self-consistency. The crystals' ionisation energies in HSE06, one-shot or self-consistent, against 9 from photoemission on oxides and GaN: 7% off on average (our mark is 10%), and 3 are too large in size; the changes between them are 71% off (mark 50%), and 24 of 27 go the right way. This missed our marks. A search with twice the effort, from another seed, found a lower form, by over 0.02 J/m², in 3 of 34 films with an ending or moved ions that keep their phase. The largest gain was 0.09 J/m², or 8% of their mean surface energy. The records give the forms so found, but a film with no such start may have missed as much. With hydrogen on the faces, the levels depend on which of several nearly tied arrangements is lowest. In 33 of our first 94 watered films with several forms, those within 0.1 eV of each other differed by over 0.5 eV in the vacuum's step, and by up to 1.9 eV, or 30% of an ionisation energy. One-shot gaps are wider than self-consistent ones by 10% in TiO2, 32% in CeO2, and within 5% of them in our other compounds that had both."], "members": [{"member": "HfO2", "r²SCAN+rVV10": 4.41, "one-shot HSE06": 5.66, "HSE06": 5.54}, {"member": "ZrO2", "r²SCAN+rVV10": 4.1, "one-shot HSE06": 5.32, "HSE06": 5.2}, {"member": "Hf0.5Zr0.5O2", "r²SCAN+rVV10": 4.21, "one-shot HSE06": 5.45, "HSE06": 5.33}], "agreement": {"margin": 0.05, "all methods": {"on_each_member's_sign": {"agree": 3, "disagree": 0}, "on_each_pair's_order": {"agree": 3, "disagree": 0}}, "one-shot HSE06 against r²SCAN+rVV10": {"on_each_member's_sign": {"agree": 3, "disagree": 0}, "on_each_pair's_order": {"agree": 3, "disagree": 0}, "mean_difference": 1.24, "mean_absolute_difference_as_percent_of_the_mean_size": 29.2, "mean_absolute_difference_in_changes_between_members_as_percent_of_their_mean_size": 9.7}, "HSE06 against r²SCAN+rVV10": {"on_each_member's_sign": {"agree": 3, "disagree": 0}, "on_each_pair's_order": {"agree": 3, "disagree": 0}, "mean_difference": 1.12, "mean_absolute_difference_as_percent_of_the_mean_size": 26.3, "mean_absolute_difference_in_changes_between_members_as_percent_of_their_mean_size": 9.7}}}, {"quantity": "the crystal's ionisation energy through the film's faces, as their mean, in eV", "methods_and_checks": ["Single points, in VASP unless another code is named, on r²SCAN+rVV10 structures that the learned potential PET-MAD searched, at 0 K with static nuclei. One-shot HSE06 is HSE06's energy and levels on r²SCAN+rVV10's orbitals, without self-consistency. The crystals' ionisation energies in HSE06, one-shot or self-consistent, against 9 from photoemission on oxides and GaN: 7% off on average (our mark is 10%), and 3 are too large in size; the changes between them are 71% off (mark 50%), and 24 of 27 go the right way. This missed our marks. A search with twice the effort, from another seed, found a lower form, by over 0.02 J/m², in 3 of 34 films with an ending or moved ions that keep their phase. The largest gain was 0.09 J/m², or 8% of their mean surface energy. The records give the forms so found, but a film with no such start may have missed as much. With hydrogen on the faces, the levels depend on which of several nearly tied arrangements is lowest. In 33 of our first 94 watered films with several forms, those within 0.1 eV of each other differed by over 0.5 eV in the vacuum's step, and by up to 1.9 eV, or 30% of an ionisation energy. One-shot gaps are wider than self-consistent ones by 10% in TiO2, 32% in CeO2, and within 5% of them in our other compounds that had both."], "members": [{"member": "HfO2", "r²SCAN+rVV10": 6.84, "one-shot HSE06": 7.59, "HSE06": 7.55}, {"member": "ZrO2", "r²SCAN+rVV10": 6.74, "one-shot HSE06": 7.49, "HSE06": 7.44}, {"member": "Hf0.5Zr0.5O2", "r²SCAN+rVV10": 6.77, "one-shot HSE06": 7.52, "HSE06": 7.47}], "agreement": {"margin": 0.05, "all methods": {"on_each_member's_sign": {"agree": 3, "disagree": 0}, "on_each_pair's_order": {"agree": 2, "disagree": 0, "too_close_to_tell": 1}}, "one-shot HSE06 against r²SCAN+rVV10": {"on_each_member's_sign": {"agree": 3, "disagree": 0}, "on_each_pair's_order": {"agree": 2, "disagree": 0, "too_close_to_tell": 1}, "mean_difference": 0.75, "mean_absolute_difference_as_percent_of_the_mean_size": 11.1, "mean_absolute_difference_in_changes_between_members_as_percent_of_their_mean_size": 0.0}, "HSE06 against r²SCAN+rVV10": {"on_each_member's_sign": {"agree": 3, "disagree": 0}, "on_each_pair's_order": {"agree": 2, "disagree": 0, "too_close_to_tell": 1}, "mean_difference": 0.703, "mean_absolute_difference_as_percent_of_the_mean_size": 10.4, "mean_absolute_difference_in_changes_between_members_as_percent_of_their_mean_size": 10.0}}}, {"quantity": "the energy of the change from the bare film, against free H2O at 0 K, in eV for each pair of charges", "methods_and_checks": ["Single points, in VASP unless another code is named, on r²SCAN+rVV10 structures that the learned potential PET-MAD searched, at 0 K with static nuclei. One-shot HSE06 is HSE06's energy and levels on r²SCAN+rVV10's orbitals, without self-consistency. It hasn't been checked against measurements. A search with twice the effort, from another seed, found a lower form, by over 0.02 J/m², in 3 of 34 films with an ending or moved ions that keep their phase. The largest gain was 0.09 J/m², or 8% of their mean surface energy. The records give the forms so found, but a film with no such start may have missed as much."], "members": [{"member": "HfO2", "r²SCAN+rVV10": -2.215, "r²SCAN": -2.029, "PBEsol": -1.916, "LDA": -2.318, "one-shot HSE06": -1.747, "HSE06": -1.74}, {"member": "ZrO2", "r²SCAN+rVV10": -2.021, "r²SCAN": -1.853, "PBEsol": -1.693, "LDA": -2.053, "one-shot HSE06": -1.564, "HSE06": -1.568}, {"member": "Hf0.5Zr0.5O2", "r²SCAN+rVV10": -2.086, "r²SCAN": -1.915, "PBEsol": -1.777, "LDA": -2.133, "one-shot HSE06": -1.628, "HSE06": -1.627}], "agreement": {"margin": 0.03, "all methods": {"on_each_member's_sign": {"agree": 3, "disagree": 0}, "on_each_pair's_order": {"agree": 3, "disagree": 0}}, "r²SCAN against r²SCAN+rVV10": {"on_each_member's_sign": {"agree": 3, "disagree": 0}, "on_each_pair's_order": {"agree": 3, "disagree": 0}, "mean_difference": 0.175, "mean_absolute_difference_as_percent_of_the_mean_size": 8.3, "mean_absolute_difference_in_changes_between_members_as_percent_of_their_mean_size": 9.3}, "PBEsol against r²SCAN+rVV10": {"on_each_member's_sign": {"agree": 3, "disagree": 0}, "on_each_pair's_order": {"agree": 3, "disagree": 0}, "mean_difference": 0.312, "mean_absolute_difference_as_percent_of_the_mean_size": 14.8, "mean_absolute_difference_in_changes_between_members_as_percent_of_their_mean_size": 14.9}, "LDA against r²SCAN+rVV10": {"on_each_member's_sign": {"agree": 3, "disagree": 0}, "on_each_pair's_order": {"agree": 3, "disagree": 0}, "mean_difference": -0.0607, "mean_absolute_difference_as_percent_of_the_mean_size": 2.9, "mean_absolute_difference_in_changes_between_members_as_percent_of_their_mean_size": 36.6}, "one-shot HSE06 against r²SCAN+rVV10": {"on_each_member's_sign": {"agree": 3, "disagree": 0}, "on_each_pair's_order": {"agree": 3, "disagree": 0}, "mean_difference": 0.461, "mean_absolute_difference_as_percent_of_the_mean_size": 21.9, "mean_absolute_difference_in_changes_between_members_as_percent_of_their_mean_size": 5.7}, "HSE06 against r²SCAN+rVV10": {"on_each_member's_sign": {"agree": 3, "disagree": 0}, "on_each_pair's_order": {"agree": 3, "disagree": 0}, "mean_difference": 0.462, "mean_absolute_difference_as_percent_of_the_mean_size": 21.9, "mean_absolute_difference_in_changes_between_members_as_percent_of_their_mean_size": 11.3}}}, {"quantity": "the mean surface stress, in N/m", "methods_and_checks": ["Single points, in VASP unless another code is named, on r²SCAN+rVV10 structures that the learned potential PET-MAD searched, at 0 K with static nuclei. One-shot HSE06 is HSE06's energy and levels on r²SCAN+rVV10's orbitals, without self-consistency. It hasn't been checked against measurements. A search with twice the effort, from another seed, found a lower form, by over 0.02 J/m², in 3 of 34 films with an ending or moved ions that keep their phase. The largest gain was 0.09 J/m², or 8% of their mean surface energy. The records give the forms so found, but a film with no such start may have missed as much."], "members": [{"member": "HfO2", "r²SCAN+rVV10": 4.23}, {"member": "ZrO2", "r²SCAN+rVV10": 3.87}, {"member": "Hf0.5Zr0.5O2", "r²SCAN+rVV10": 4.12}]}, {"quantity": "the vacuum's level beside the polarisation's negative face, over that beside its positive one, in eV", "methods_and_checks": ["Single points, in VASP unless another code is named, on r²SCAN+rVV10 structures that the learned potential PET-MAD searched, at 0 K with static nuclei. One-shot HSE06 is HSE06's energy and levels on r²SCAN+rVV10's orbitals, without self-consistency. It hasn't been checked against measurements. A search with twice the effort, from another seed, found a lower form, by over 0.02 J/m², in 3 of 34 films with an ending or moved ions that keep their phase. The largest gain was 0.09 J/m², or 8% of their mean surface energy. The records give the forms so found, but a film with no such start may have missed as much. With hydrogen on the faces, the levels depend on which of several nearly tied arrangements is lowest. In 33 of our first 94 watered films with several forms, those within 0.1 eV of each other differed by over 0.5 eV in the vacuum's step, and by up to 1.9 eV, or 30% of an ionisation energy."], "members": [{"member": "HfO2", "r²SCAN+rVV10": -0.39, "r²SCAN": -0.39, "PBEsol": -0.37, "LDA": -0.37}, {"member": "ZrO2", "r²SCAN+rVV10": -0.34, "r²SCAN": -0.34, "PBEsol": -0.33, "LDA": -0.33}, {"member": "Hf0.5Zr0.5O2", "r²SCAN+rVV10": -0.42, "r²SCAN": -0.42, "PBEsol": -0.41, "LDA": -0.4}], "agreement": {"margin": 0.05, "all methods": {"on_each_member's_sign": {"agree": 3, "disagree": 0}, "on_each_pair's_order": {"agree": 1, "disagree": 0, "too_close_to_tell": 2}}, "r²SCAN against r²SCAN+rVV10": {"on_each_member's_sign": {"agree": 3, "disagree": 0}, "on_each_pair's_order": {"agree": 1, "disagree": 0, "too_close_to_tell": 2}, "mean_difference": 0.0, "mean_absolute_difference_as_percent_of_the_mean_size": 0.0, "mean_absolute_difference_in_changes_between_members_as_percent_of_their_mean_size": 0.0}, "PBEsol against r²SCAN+rVV10": {"on_each_member's_sign": {"agree": 3, "disagree": 0}, "on_each_pair's_order": {"agree": 1, "disagree": 0, "too_close_to_tell": 2}, "mean_difference": 0.0133, "mean_absolute_difference_as_percent_of_the_mean_size": 3.5, "mean_absolute_difference_in_changes_between_members_as_percent_of_their_mean_size": 12.5}, "LDA against r²SCAN+rVV10": {"on_each_member's_sign": {"agree": 3, "disagree": 0}, "on_each_pair's_order": {"agree": 1, "disagree": 0, "too_close_to_tell": 2}, "mean_difference": 0.0167, "mean_absolute_difference_as_percent_of_the_mean_size": 4.3, "mean_absolute_difference_in_changes_between_members_as_percent_of_their_mean_size": 12.5}}}, {"quantity": "the polar shift in the film's middle, as a percentage of the crystal's", "methods_and_checks": ["Single points, in VASP unless another code is named, on r²SCAN+rVV10 structures that the learned potential PET-MAD searched, at 0 K with static nuclei. One-shot HSE06 is HSE06's energy and levels on r²SCAN+rVV10's orbitals, without self-consistency. It hasn't been checked against measurements. A search with twice the effort, from another seed, found a lower form, by over 0.02 J/m², in 3 of 34 films with an ending or moved ions that keep their phase. The largest gain was 0.09 J/m², or 8% of their mean surface energy. The records give the forms so found, but a film with no such start may have missed as much. With hydrogen on the faces, the levels depend on which of several nearly tied arrangements is lowest. In 33 of our first 94 watered films with several forms, those within 0.1 eV of each other differed by over 0.5 eV in the vacuum's step, and by up to 1.9 eV, or 30% of an ionisation energy."], "members": [{"member": "HfO2", "r²SCAN+rVV10": 102.0}, {"member": "ZrO2", "r²SCAN+rVV10": 103.0}, {"member": "Hf0.5Zr0.5O2", "r²SCAN+rVV10": 103.0}]}]}